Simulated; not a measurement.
{"formula": "Rh4Pt8In", "space_group": "C2/m", "property": "relaxed structure and formation energy", "method": {"name": "r²SCAN", "program": "dft", "known_error": "On alloys and other crystals with few anions or none in our tests, it missed measured formation enthalpies by 0.05 eV per atom and volumes by 1.5% on average. Its competing phases and elements may have used any of our builds. Put on one zero, their energies agreed within 0.13 meV per atom in nine of ten, but about one magnetic run in fifty ended in another state."}, "notes": ["A learned potential took the relaxation's first steps, and DFT finished it. No distortion of lower symmetry was looked for, except any that an order of spins or orbitals brings, so the crystal may be unstable against one.", "The values with spin–orbit coupling rest on a further run, with no atom moved and the spins started along c. All the others leave it out.", "The hull is built from a list of measured and predicted phases of these elements, in the same method. Most of those were relaxed by a learned potential and then loosely by DFT, which in a few left the potential's cell as it was.", "In our tests the cohesive energies of 22 transition metals missed by 0.4 eV per atom on average, and a compound carries its elements' errors in proportion.", "The states at the Fermi level are averaged over about 0.1 eV.", "A label such as Rh1 counts that element's sites, in the structure's order.", "The formation energy is relative to fcc Rh, fcc Pt and tetragonal In.", "Our list of phases has no other structure of this formula, so none was compared.", "The magnetic orders were compared without spin–orbit coupling, which is strong on Rh, and can change which is lowest.", "r²SCAN can give a metal moments that are too large, or that the real one lacks, and can choose the wrong order."], "values": {"formation_energy_eV_per_atom": -0.118, "energy_above_hull_meV_per_atom": 36, "cohesive_energy_eV_per_atom": 5.47, "band_gap_eV": 0.0, "states_at_fermi_level_per_eV_per_atom": 1.08, "unenhanced_sommerfeld_coefficient_mJ_per_K2_per_mol_of_atoms": 2.55, "density_g_per_cm3": 17.55, "volume_Å3_per_atom": 15.19, "magnetic_order": "ferromagnetic", "kind_of_order_is_decided_in_this_method": true, "net_moment_μB_per_formula_unit": 6.09, "formation_energy_with_spin_orbit_eV_per_atom": -0.113, "band_gap_with_spin_orbit_eV": 0.0, "states_at_fermi_level_with_spin_orbit_per_eV_per_atom": 1.16, "dimensions_of_bonding": 3, "is_polar": false, "nearest_neighbours_Å": {"Rh–Pt": 2.71, "Pt–Pt": 2.75, "Pt–In": 2.78}, "neighbours": {"Rh1": "9 Pt at 2.71 to 2.79 Å and 3 Rh (2 at 2.75 and 1 at 2.79 Å) [cuboctahedron]", "Rh2": "10 Pt at 2.75 to 2.88 Å and 2 In at 2.82 Å [cuboctahedron]", "Pt1": "4 Rh (1 at 2.76, 2 at 2.77 and 1 at 2.79 Å), 7 Pt (6 at 2.78 and 1 at 2.81 Å) and 1 In at 2.81 Å [cuboctahedron]", "Pt2": "5 Rh (1 at 2.71, 2 at 2.75 and 2 at 2.77 Å) and 7 Pt at 2.77 to 2.81 Å [cuboctahedron]", "Pt3": "5 Pt (2 at 2.78, 1 at 2.80 and 2 at 2.81 Å), 4 Rh (2 at 2.78, 1 at 2.81 and 1 at 2.88 Å) and 3 In (1 at 2.78 and 2 at 2.79 Å) [cuboctahedron]", "Pt4": "6 Rh at 2.74 to 2.79 Å and 6 Pt (1 at 2.75, 3 at 2.77 and 2 at 2.78 Å) [cuboctahedron]", "In": "8 Pt (2 at 2.78, 4 at 2.79 and 2 at 2.81 Å) and 4 Rh at 2.82 Å [cuboctahedron]"}, "shortest_distances_of_other_pairs_Å": {"In–In": 3.92}, "lowest_mixture_of_other_formulas": [{"formula": "RhPt", "space_group": "I4_1/amd", "share_of_atoms": 0.462, "formation_energy_eV_per_atom": -0.029, "structure_is_from": "Alexandria"}, {"formula": "Pt3In", "space_group": "Pm-3m", "share_of_atoms": 0.308, "formation_energy_eV_per_atom": -0.433, "structure_is_from": "the Materials Project"}, {"formula": "RhPt2", "space_group": "Immm", "share_of_atoms": 0.231, "formation_energy_eV_per_atom": -0.028, "structure_is_from": "Alexandria"}], "energy_above_that_mixture_meV_per_atom": 36}, "structure": {"cell": {"a": 8.804, "b": 3.917, "c": 11.488, "beta": 94.54}, "sites": [["Rh", "4i", 0.1548, 0, 0.5364], ["Rh", "4i", 0.3828, 0, 0.8401], ["Pt", "4i", 0.077, 0, 0.7669], ["Pt", "4i", 0.233, 0, 0.3125], ["Pt", "4i", 0.3071, 0, 0.0795], ["Pt", "4i", 0.4596, 0, 0.613], ["In", "2a", 0, 0, 0]], "relaxed_in": "r²SCAN", "before_relaxation": {"source": "a calculated one from the Alexandria database", "space_group": "C2/m", "cell": {"a": 8.852, "b": 3.943, "c": 11.58, "beta": 94.6}, "sites": [["Rh", "4i", 0.1535, 0, 0.536], ["Rh", "4i", 0.3817, 0, 0.8397], ["Pt", "4i", 0.0732, 0, 0.7665], ["Pt", "4i", 0.2361, 0, 0.312], ["Pt", "4i", 0.3077, 0, 0.0801], ["Pt", "4i", 0.4579, 0, 0.6122], ["In", "2a", 0, 0, 0]]}}, "run_times": {"relaxation_and_ground_state": ["The learned potential PET-MAD, first guess at the structure, which DFT may not use (13 atoms): 11 s on 4 vCPUs (Intel Xeon).", "r²SCAN single point (13 atoms, 48 k-points, spin-polarised): 26 s on 4 vCPUs (Intel Xeon).", "r²SCAN single point, 24 runs: from 11 s (13 atoms, 240 k-points, spin-polarised, light settings) to 1.9 min (26 atoms, 120 k-points, spin-polarised, light settings) on 16 vCPUs, summing to 20 min.", "r²SCAN relaxation, 2 runs (spin-polarised): 46 s (13 atoms, 225 k-points, 5 steps) and 3.3 min (26 atoms, 240 k-points, 4 steps) on 16 vCPUs (Intel Xeon).", "r²SCAN single point, 7 runs (26 atoms, 120 k-points, spin-polarised, light settings): 1.8 to 11 min each on 16 vCPUs, summing to 32 min.", "r²SCAN single point with band energies (13 atoms, 480 k-points, bands at 315 k-points, spin-polarised): 50 s on 16 vCPUs (AMD EPYC).", "r²SCAN single point with density of states (13 atoms, 120 k-points, 960-point k-mesh for the density of states, spin-polarised): 55 s on 16 vCPUs (Intel Xeon).", "r²SCAN+SOC single point with density of states (13 atoms, 120 k-points, 960-point k-mesh for the density of states): 66 s on 16 vCPUs (AMD EPYC).", "Together these used 16 vCPU-hours."]}}